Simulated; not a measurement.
{"formula": "Cu2MgSnS4", "space_group": "I-42m", "property": "elastic stiffness", "method": {"name": "r²SCAN, from the stresses under strains of about 1% with the atoms relaxed, at 0 K", "program": "dft", "known_error": "In our tests of r²SCAN on semiconductors and insulators without moments, the bulk modulus was typically 6% from the measured one (167 crystals), and the shear modulus 4%, mostly too high (57)."}, "notes": ["The constants are the independent ones, in Voigt's notation, with x along a and y in the plane of a and b.", "The first three moduli are a polycrystal's, as Hill's means of Reuss's and Voigt's bounds, and they give the sound speeds and the Debye temperature. The hydrostatic bulk modulus is a single crystal's, in the limit of zero pressure. The minimum conductivity is Cahill's estimate of what vibrations alone would carry in the same solid fully disordered, at high temperature, and isn't the crystal's.", "An elastically stable crystal can still have unstable vibrations.", "The values leave out spin–orbit coupling.", "The remaining notes are on the crystal's structure and ground state.", "r²SCAN puts Cu's and Ag's filled d levels too high, so such a compound's gap is typically 0.6 to 1.1 eV too narrow, and can close."], "structure": {"cell": {"a": 5.523, "c": 10.813}, "sites": [["Cu", "4d", 0, 0.5, 0.25], ["Mg", "2a", 0, 0, 0], ["Sn", "2b", 0, 0, 0.5], ["S", "8i", 0.2484, 0.2484, 0.3641]], "relaxed_in": "r²SCAN", "starting_structure": "a calculated one, made by putting other elements into a structure from the Materials Project or the Crystallography Open Database and relaxing it with the learned potential PET-OMat"}, "values": {"bulk_modulus_GPa": 71.3, "shear_modulus_GPa": 26.5, "young_modulus_GPa": 70.7, "poisson_ratio": 0.33, "elastically_stable": true, "elastic_constants_GPa": {"C11": 92.3, "C12": 63.6, "C13": 59.5, "C33": 92.2, "C44": 35.9, "C66": 41.5}, "density_g_per_cm3": 4.01, "hydrostatic_bulk_modulus_GPa": 71.3, "bulk_modulus_bounds_GPa": [71.3, 71.3], "shear_modulus_bounds_GPa": [24.0, 28.9], "universal_anisotropy_index": 1.0, "bulk_over_shear_modulus": 2.69, "young_moduli_along_x_y_z_GPa": [42.1, 42.1, 46.8], "linear_compressibilities_along_x_y_z_per_TPa": [4.48, 4.48, 5.06], "longitudinal_sound_speed_km_per_s": 5.16, "transverse_sound_speed_km_per_s": 2.57, "mean_sound_speed_km_per_s": 2.88, "debye_temperature_K": 313, "minimum_lattice_thermal_conductivity_W_per_m_K": 0.76}, "ground_state": {"method": "r²SCAN", "program": "dft", "energy_above_hull_meV_per_atom": 19, "magnetic_order": "none"}, "run_times": {"this_property": ["r²SCAN relaxation in a fixed cell for the elastic constants, 4 runs (8 atoms, 392 k-points): from 15 s (6 steps) to 22 s (5 steps) on 16 vCPUs (AMD EPYC), summing to 74 s."]}}